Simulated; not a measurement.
{"formula": "LaNbGe", "space_group": "P4/nmm", "property": "orbital make-up of the electronic states", "method": {"name": "r²SCAN, with Löwdin's projections of the states", "program": "our DFT code", "known_error": "In our tests on 61 crystals, our DFT code and VASP agreed within 0.05 eV on a centre and 1 point on a share nine times in ten, but another choice of orbitals often changes a share by 10 to 60% of itself, and typically moves a centre by 0.1 eV, or by 0.3 for an early metal's d and 0.7 for a metal's p."}, "notes": ["Our DFT code projects the states on free atoms' orbitals, made orthogonal by Löwdin's method, and our own script averages over energy, so counts and shares are approximate.", "A shell's centre is the mean energy of the middle 80% of its filled states, over all its element's atoms, and its marks are the means around their 10% and 90% points. Its count includes its share of the bonds, so a formally empty shell has one too.", "Energies are from the Fermi level, and states are counted down to −12 eV, or −17 for La 5d, Nb 4d, Ge 4s and Ge 4p. A shell may have gaps between its marks, so its centre is a mean and needn't be a level. Weight in a distant band can pull a mark far out, and the centre too.", "Densities of states are of both spins, and are converged to about 5%, except beside narrow peaks and in dips. Those at the Fermi level are averaged over about 0.1 eV, so beside a steep edge they take in its tail.", "The rest of the states lies in shells that aren't named, such as most elements' outer s, or in no orbital, as between the atoms. Most metals' empty p shells aren't projected on, so their neighbours' counts and shares take in part of that weight.", "The d shell of La is wide enough to take in part of the neighbours' states, so its weight in the filled states and at the Fermi level can be too high.", "The f shell of La is empty in the free atom, so its count is mixed in from other states, and its weight in the filled states and at the Fermi level depends much on the projection.", "The remaining notes are on the crystal's structure and ground state.", "r²SCAN can give a metal moments that are too large, or that the real one lacks, and can choose the wrong order."], "caution": "The crystal's structure or ground state is in some doubt; see the notes after the results.", "structure": {"origin_choice": 2, "cell": {"a": 4.096, "c": 8.527}, "sites": [["La", "2c", 0.25, 0.25, 0.3509], ["Nb", "2a", 0.75, 0.25, 0], ["Ge", "2c", 0.25, 0.25, 0.7823]], "relaxed_in": "r²SCAN", "starting_structure": "a calculated one from the Alexandria database"}, "values": {"filled_shells": {"La 5d": {"electrons_per_atom": 2.2, "centre_eV": -1.67, "lower_mark_eV": -5.8, "upper_mark_eV": -0.3}, "La 4f": {"electrons_per_atom": 0.1, "centre_eV": -1.21, "lower_mark_eV": -3.8, "upper_mark_eV": -0.2}, "Nb 4d": {"electrons_per_atom": 4.2, "centre_eV": -1.66, "lower_mark_eV": -4.4, "upper_mark_eV": -0.5}, "Ge 4s": {"electrons_per_atom": 1.3, "centre_eV": -8.35, "lower_mark_eV": -8.8, "upper_mark_eV": -6.5}, "Ge 4p": {"electrons_per_atom": 3.0, "centre_eV": -2.23, "lower_mark_eV": -3.6, "upper_mark_eV": -0.7}}, "states_at_the_fermi_level_per_eV_per_atom": 0.48, "mean_states_per_eV_per_atom_in_ranges_from_the_fermi_level": {"−1.5 to 0 eV": 0.94, "−0.3 to 0 eV": 0.64, "0 to 0.3 eV": 0.4, "0 to 1.5 eV": 0.65}, "shares_at_the_fermi_level_percent": {"La 5d": 41, "Nb 4d": 38, "Ge 4p": 9, "La 4f": 3, "the rest": 8}, "states_at_the_fermi_level_per_eV_per_atom_of_its_element": {"La 5d": 0.59, "La 4f": 0.049, "Nb 4d": 0.54, "Ge 4s": 0.005, "Ge 4p": 0.14}}, "ground_state": {"method": "r²SCAN", "program": "our DFT code", "energy_above_hull_meV_per_atom": 39, "magnetic_order": "ferromagnetic", "kind_of_order_is_decided_in_this_method": false}, "notes_on_the_results": {"notes": ["Within 1.5 eV of the Fermi level the density of states, per eV and atom and averaged over about 0.1 eV, is highest (1.27) at −1.00 eV. It stays above half of that from −1.33 to −0.18 eV. Within 1.5 eV of the Fermi level it is lowest (0.37) at +0.25 eV.", "The remaining notes are on the crystal's structure and ground state.", "The magnetic order is undecided, since a rougher run with opposed spins, which are slight within the atomic spheres, ended near or below parallel spins and wasn't followed up."]}, "run_times": {"this_property": ["Our DFT code, r²SCAN single point with density of states (6 atoms, 324 k-points, 2,048-point k-mesh for the density of states, spin-polarised): 29 s on 16 vCPUs (AMD EPYC)."]}}